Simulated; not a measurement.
{"formula": "Sr2C3", "space_group": "Fdd2", "property": "spontaneous polarisation and its reversal", "method": {"name": "r²SCAN, by the Berry phase along a path from a relaxed non-polar structure, at 0 K", "program": "The DFT code, with our own scripts for that structure, the path, the branch and the barrier", "known_error": "In our tests on 22 ferroelectric phases, the polarisation at 0 K was typically 28% from the one measured at finite temperature and usually too high, by half or more in all five with barriers under 5 meV per atom. At worst it was 6.6 times the measured one in SrBi₂Ta₂O₉ and 3.5 times in Sn₂P₂S₆, or 1.9 and 2.3 times other published values, which we took up only after seeing those misses. No measurement tests the barrier or the field."}, "notes": ["The polarisation is the change from the reference, a non-polar structure halfway to the reversed crystal, on the one branch that the Berry phase follows over 7 points of a path from there to the crystal, which are interpolated and not relaxed. It is the charge that this route carries, and one that moves other atoms, or turns whole molecules, can give another size or the opposite sign.", "The reference was relaxed with its symmetry held, and is given with its own axes, origin and order of sites.", "The shifts of the crystal's sites run from the reference to the crystal, and are measured from the mean of the C atoms.", "The reference is the top of the path. Another route could be easier.", "The ideal field comes from the path's steepest slope of the energy against the polarisation, with the whole crystal turning over at once. Real crystals switch at far lower fields, by moving the walls between domains, if they don't break down first.", "The search went on to far references, which take a large shear, or a shift of over 1.2 Å for some atom or 0.56 Å as a root mean square.", "Of three far references that were found, DFT was given only the one that a learned potential, PET-OMat, chose after relaxing each itself. No value here is the potential's.", "References were sought only in the crystal's primitive cell. An antipolar order that needs a larger cell wasn't tried, and could lie far lower, even below the crystal.", "The remaining notes are on the crystal's structure and ground state.", "The gap in r²SCAN is typically 20 to 30% too narrow, by our tests."], "values": {"spontaneous_polarisation_μC_per_cm2": 4.1, "switching_barrier_upper_bound_meV_per_atom": 6.2, "polar_well_depth_upper_bound_meV_per_atom": 6.2, "ideal_switching_field_upper_bound_MV_per_cm": 18.1, "its_components_along_the_axes_μC_per_cm2": {"c": 4.1}, "quanta_between_branches_μC_per_cm2": {"c": 34.9}, "shifts_along_the_polarisation_Å": {"Sr": 0.03, "C1": 0.0, "C2": 0.0}, "reference_band_gap_eV": 0.76, "reference_energy_above_the_crystal_meV_per_atom": 6.2, "reference_structure": {"space_group": "C2/m", "cell": {"a": 10.463, "b": 4.093, "c": 10.103, "beta": 120.03}, "sites": [["Sr", "4i", 0.0845, 0, 0.3811], ["Sr", "4i", 0.2966, 0, 0.8712], ["C", "2a", 0, 0, 0], ["C", "2d", 0, 0.5, 0.5], ["C", "4i", 0.0687, 0, 0.9197], ["C", "4i", 0.3541, 0, 0.4065]]}}, "structure": {"cell": {"a": 10.447, "b": 17.592, "c": 4.109}, "sites": [["Sr", "16b", 0.1092, 0.1886, 0], ["C", "8a", 0, 0, 0.2448], ["C", "16b", 0.1037, 0.0438, 0.2431]], "relaxed_in": "r²SCAN", "starting_structure": "a guess, made by putting other elements into another crystal's structure, and relaxing or resizing it with learned potentials"}, "ground_state": {"method": "r²SCAN", "program": "dft", "energy_above_hull_meV_per_atom": 22, "magnetic_order": "none"}, "notes_on_the_results": {"notes": ["The path has a gap at every point that was calculated.", "A far one, in space group C2/c, lies 808 meV per atom above the crystal. It gives no polarisation, since it has no gap, or one under 0.15 eV, in r²SCAN (whose gaps are usually too narrow).", "The remaining notes are on the crystal's structure and ground state.", "The crystal lies 22 meV per atom above another structure of this formula, one from our own calculations in space group C2/m."]}, "run_times": {"this_property": ["r²SCAN relaxation (10 atoms, 72 k-points, 6 steps): 14 s on 4 vCPUs (AMD EPYC).", "r²SCAN relaxation, 3 runs (10 atoms): from 7 s (120 k-points, 2 steps) to 11 s (240 k-points, 5 steps) on 16 vCPUs (AMD EPYC), summing to 26 s.", "r²SCAN single point (10 atoms, 225 k-points): 10 s on 4 vCPUs (AMD EPYC).", "r²SCAN single point (10 atoms, 540 k-points): 10 s on 16 vCPUs (AMD EPYC).", "r²SCAN single point with band energies (10 atoms, 144 k-points, bands at 220 k-points): 9 s on 16 vCPUs (AMD EPYC).", "r²SCAN single point with band energies, 2 runs (10 atoms, 144 k-points): 12 s (bands at 11 k-points) and 13 s (bands at 25 k-points) on 4 vCPUs (AMD EPYC).", "r²SCAN single point with Berry-phase polarisation, 6 runs (10 atoms, 8×8×8 k-mesh): 12 to 17 s each on 16 vCPUs (AMD EPYC), summing to 86 s.", "r²SCAN single point with Berry-phase polarisation (10 atoms, 8×8×8 k-mesh): 27 s on 4 vCPUs (AMD EPYC).", "The learned potential PET-OMat, screening of polarisation-switching paths (10 atoms, 3 paths): 24 s on 4 vCPUs (AMD EPYC).", "Together these used 42 vCPU-minutes."]}}